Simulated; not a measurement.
{"material": "amorphous SiO₂/largely crystalline HfO₂ with an oxide layer of 75% Lu and 25% Sr", "family": "dipole layers between amorphous silica and largely crystalline hafnia", "design": {"dopant": "Lu", "codopant": "Sr", "share": 25}, "added_cations_1e14_per_cm2": {"Lu": 5.44, "Sr": 1.81}, "method": "Learned potentials made this structure. NEP89 quenched the two films, and PET-MAD relaxed them, and then, with every mass set to 25 u, melted the middle of the stack at 5000 K, held it at 3200 K for 4.5 ps, cooled it to 1400 K in 9 ps and then to 100 K, and relaxed it. r²SCAN at 500 eV (PAW, Γ point, dipole correction) then relaxed it for up to 12 steps, towards 0.12 eV/Å. Atoms tagged 0 stayed where the potentials put them, and those tagged 2 moved as one body. The undoped stacks' and crystalline oxides' values were calculated beforehand in the DFT code, with the same PAW files. A threshold shift is the vacuum step of a blank, which is the same stack with a layer of HfO₂, less this stack's.", "check_against_measurements": "This method missed its check: for six elements, differences between mean shifts were 0.32 V off, where 0.25 was allowed and predicting no change gives 0.44. That supports a large change's direction, and not its size. The other quantities are unchecked. No measured shift was compared for Lu. Measured with Sr alone, in other stacks: the most negative of five caps of unknown dose (Kirsch et al., Applied Physics Letters, 2008), whose shifts were 0.25 to 0.6 V in size (Sivasubramani et al., VLSI Symposium 2007).", "limits": "There is no silicon channel, gate metal or fixed charge, and the layer was put at the interface by hand. The potentials have no explicit long-range electrostatics. PET-MAD's energies favour large dipoles more than r²SCAN's do, so it probably exaggerates differences between layers. The slab's free faces can set its gap. The melt's height is fixed by an assumed volume for each oxide, which the added thickness mostly repeats.", "note": "This is one small glass. Its step scatters from glass to glass by 0.6 to 1.2 V, depending on the layer, so only the mean of many is a prediction. A state's shares are as the DFT code divides it among the atoms, and another division would give other shares.", "zero_of_the_shifts": "The blank only adds HfO₂ to HfO₂, which should shift nothing, yet its vacuum step lies 0.26 ± 0.05 V from that of the stack with no layer, for an unknown cause. So the zero of these shifts is unsure by about that much, and those from the blank were mostly more negative than the measured ones.", "threshold_shift_of_all_cells_V": {"mean": -0.418, "standard_error": 0.079, "cells": 126, "mean_from_the_stack_with_no_layer": -0.154}, "r2SCAN": {"vacuum_step_hafnia_less_silica_eV": -0.459, "slab_gap_eV": 4.298, "highest_filled_state_shares": {"O": 0.94, "Si": 0.0, "Hf": 0.04, "Sr": 0.0, "Lu": 0.02}, "lowest_empty_state_shares": {"O": 0.69, "Si": 0.21, "Hf": 0.03, "Sr": 0.04, "Lu": 0.02}, "threshold_shift_V": -0.91, "largest_force_left_eV_per_angstrom": 0.089, "dopants": {"Lu": {"effective_coordination_number": 5.63, "oxygen_bond_angstrom": 2.221, "share_of_its_oxygens_on_Si": 0.52, "share_of_its_oxygens_on_Hf": 0.77}, "Sr": {"effective_coordination_number": 4.36, "oxygen_bond_angstrom": 2.448, "share_of_its_oxygens_on_Si": 0.5, "share_of_its_oxygens_on_Hf": 0.6}}, "Si_O_Si_bridges": 40, "oxygens_on_one_Si": 17, "O_O_bonds": 0}, "structure_from_the_learned_potentials": {"cell_angstrom": [10.5, 10.5, 29.0], "elements": "O O Si O O O O Si Si O O Si O O O Si O O Si Si Si O O Si O O O Si O O Si Si O O O O O Si Si O O O Si Si O O Si O O Si O O O O O O O O O Si O Si Si O O O O Si Si O O Si Hf O O O Hf Hf O O O Hf O Hf O Hf Hf O O Hf Hf O O O O Hf O O O O Hf Hf O Hf Hf O O O O O O O O O Hf Hf Hf Hf O O O O O Hf O O Hf O O O O Hf O O O Hf Hf O O O Hf O O O O O Sr O Lu Lu O Lu Sr O Lu Lu O O O Lu O O O", "tags": "1000101110101100011011011111001100111011010100010001010111100101000010001122121211112122222221222112121221121122111212221221111111121222112212211111111111111111111", "positions_angstrom": [[10.275, 9.764, 12.356], [0.514, 7.755, 7.991], [7.578, 5.099, 6.03], [5.448, 2.96, 7.384], [0.608, 1.63, 12.977], [6.96, 9.418, 5.813], [9.656, 6.072, 12.527], [10.207, 5.311, 11.188], [2.928, 0.312, 9.61], [1.35, 4.02, 5.446], [2.278, 9.873, 12.821], [0.034, 3.964, 6.43], [1.633, 0.691, 10.61], [4.852, 8.967, 12.969], [3.249, 5.728, 5.676], [6.077, 6.374, 8.284], [7.47, 6.648, 5.456], [9.989, 6.316, 9.887], [1.057, 0.37, 12.128], [3.808, 7.034, 6.44], [7.898, 3.264, 11.256], [9.285, 4.067, 10.761], [5.039, 7.69, 5.611], [9.253, 0.073, 16.435], [1.317, 5.222, 11.486], [8.123, 0.665, 13.752], [7.648, 2.087, 10.147], [5.289, 4.915, 10.599], [6.71, 7.757, 7.717], [0.316, 5.029, 7.621], [7.899, 0.652, 9.326], [3.581, 9.116, 11.992], [4.504, 6.445, 7.814], [2.979, 3.756, 7.517], [8.154, 3.022, 12.784], [3.909, 10.054, 10.684], [10.213, 4.614, 14.716], [4.164, 3.02, 8.341], [0.035, 6.022, 13.962], [7.946, 8.732, 13.295], [4.05, 3.232, 5.193], [2.059, 6.203, 9.355], [5.555, 2.891, 5.778], [9.061, 9.884, 13.515], [9.461, 0.794, 8.624], [3.743, 1.508, 8.749], [9.966, 0.881, 7.094], [7.881, 9.918, 10.296], [0.534, 10.145, 6.782], [2.902, 4.169, 5.926], [2.411, 9.718, 8.521], [6.062, 6.234, 9.891], [6.595, 4.036, 5.266], [6.55, 4.243, 11.303], [0.008, 2.388, 6.818], [5.034, 0.82, 14.692], [1.493, 6.683, 13.765], [3.981, 5.507, 11.351], [2.814, 7.739, 11.445], [0.559, 6.25, 8.632], [9.084, 4.483, 5.864], [6.438, 4.022, 16.094], [1.488, 8.949, 7.436], [4.618, 3.876, 9.599], [8.576, 0.774, 6.284], [6.12, 1.372, 5.603], [6.996, 5.216, 7.565], [7.029, 0.372, 6.539], [2.551, 6.2, 10.933], [2.605, 8.134, 6.55], [6.599, 0.377, 8.163], [6.583, 7.89, 6.092], [1.67, 8.913, 18.332], [5.62, 7.202, 17.971], [6.471, 5.519, 23.799], [1.552, 0.271, 21.993], [4.14, 3.726, 19.73], [2.663, 9.018, 22.275], [5.312, 0.526, 17.727], [9.328, 3.769, 21.794], [5.314, 5.456, 19.93], [9.513, 5.826, 16.624], [8.218, 0.468, 18.017], [9.581, 3.755, 19.686], [4.028, 2.021, 23.763], [1.754, 5.497, 18.32], [0.076, 0.267, 23.38], [4.082, 0.271, 21.799], [9.277, 2.02, 23.754], [2.666, 2.02, 22.284], [7.912, 5.518, 22.271], [9.275, 5.523, 23.75], [6.472, 9.014, 23.799], [2.996, 2.003, 20.252], [1.219, 2.019, 23.807], [5.327, 0.265, 23.384], [4.079, 3.768, 21.8], [2.889, 9.051, 20.095], [7.574, 5.195, 16.26], [6.798, 3.766, 21.992], [4.385, 7.338, 19.67], [5.326, 7.266, 23.377], [0.428, 7.109, 17.816], [5.326, 3.767, 23.385], [7.914, 2.018, 22.277], [2.472, 5.395, 16.384], [2.86, 5.478, 20.093], [1.549, 3.769, 21.994], [8.06, 3.723, 18.426], [5.372, 9.166, 19.632], [9.326, 7.267, 21.788], [6.799, 0.267, 21.99], [0.214, 5.483, 19.841], [5.256, 4.525, 15.13], [6.923, 2.068, 18.263], [0.074, 3.768, 23.382], [6.344, 9.923, 14.342], [2.662, 5.52, 22.277], [1.218, 5.521, 23.801], [9.33, 0.272, 21.792], [8.223, 5.616, 20.202], [4.077, 7.266, 21.793], [6.471, 2.015, 23.803], [4.155, 0.364, 19.648], [8.15, 1.881, 20.153], [9.936, 7.091, 15.084], [9.438, 0.194, 19.677], [5.454, 2.13, 19.663], [10.02, 9.876, 14.9], [0.091, 1.971, 19.363], [8.432, 7.029, 17.948], [0.074, 7.268, 23.374], [8.217, 8.991, 20.013], [1.545, 7.269, 21.982], [4.029, 9.016, 23.75], [7.912, 9.017, 22.269], [3.93, 0.161, 16.22], [2.547, 9.071, 16.036], [6.796, 7.268, 21.982], [1.22, 9.015, 23.799], [9.575, 7.243, 19.671], [9.278, 9.019, 23.745], [4.027, 5.521, 23.755], [5.403, 9.052, 15.892], [0.261, 8.987, 19.783], [0.001, 10.143, 17.511], [4.217, 6.972, 15.897], [5.499, 3.92, 17.582], [6.686, 9.08, 17.847], [1.106, 1.904, 17.485], [2.951, 7.303, 18.222], [9.548, 2.499, 14.158], [7.964, 7.844, 11.048], [2.685, 0.224, 18.132], [6.873, 5.564, 18.551], [3.579, 3.688, 16.199], [7.84, 9.793, 16.006], [0.058, 4.327, 17.602], [7.053, 2.546, 16.166], [1.211, 8.629, 14.514], [2.73, 3.576, 18.211], [2.692, 1.789, 15.969], [9.784, 1.618, 16.15]]}, "structure_after_r2SCAN": {"cell_angstrom": [10.5, 10.5, 29.0], "elements": "O O Si O O O O Si Si O O Si O O O Si O O Si Si Si O O Si O O O Si O O Si Si O O O O O Si Si O O O Si Si O O Si O O Si O O O O O O O O O Si O Si Si O O O O Si Si O O Si Hf O O O Hf Hf O O O Hf O Hf O Hf Hf O O Hf Hf O O O O Hf O O O O Hf Hf O Hf Hf O O O O O O O O O Hf Hf Hf Hf O O O O O Hf O O Hf O O O O Hf O O O Hf Hf O O O Hf O O O O O Sr O Lu Lu O Lu Sr O Lu Lu O O O Lu O O O", "tags": "1000101110101100011011011111001100111011010100010001010111100101000010001122121211112122222221222112121221121122111212221221111111121222112212211111111111111111111", "positions_angstrom": [[10.506, 9.512, 12.133], [0.514, 7.755, 7.991], [7.578, 5.099, 6.03], [5.448, 2.96, 7.384], [0.621, 1.391, 12.983], [6.96, 9.418, 5.813], [9.729, 5.809, 12.416], [10.212, 5.095, 11.05], [2.997, 0.282, 9.587], [1.35, 4.02, 5.446], [2.482, 9.778, 12.73], [0.034, 3.964, 6.43], [1.769, 0.683, 10.615], [5.02, 8.675, 12.683], [3.249, 5.728, 5.676], [6.077, 6.374, 8.284], [7.47, 6.648, 5.456], [9.966, 6.22, 9.844], [1.195, 0.23, 12.09], [3.808, 7.034, 6.44], [7.866, 3.154, 11.214], [9.239, 3.906, 10.617], [5.039, 7.69, 5.611], [9.437, -0.475, 16.182], [1.329, 4.954, 11.236], [8.306, 0.3, 13.51], [7.553, 2.01, 10.102], [5.297, 4.876, 10.612], [6.71, 7.757, 7.717], [0.316, 5.029, 7.621], [7.897, 0.605, 9.311], [3.698, 8.978, 11.833], [4.504, 6.445, 7.814], [2.979, 3.756, 7.517], [8.148, 2.85, 12.717], [4.017, 9.934, 10.545], [10.326, 4.245, 14.495], [4.164, 3.02, 8.341], [0.2, 5.641, 13.757], [8.178, 8.377, 13.013], [4.05, 3.232, 5.193], [2.068, 6.219, 9.317], [5.555, 2.891, 5.778], [9.27, 9.545, 13.262], [9.461, 0.794, 8.624], [3.743, 1.508, 8.749], [9.966, 0.881, 7.094], [7.921, 9.847, 10.243], [0.534, 10.145, 6.782], [2.902, 4.169, 5.926], [2.411, 9.718, 8.521], [6.048, 6.198, 9.881], [6.595, 4.036, 5.266], [6.565, 4.198, 11.284], [0.008, 2.388, 6.818], [5.283, 0.38, 14.532], [1.676, 6.231, 13.46], [3.984, 5.451, 11.367], [2.782, 7.653, 11.381], [0.559, 6.25, 8.632], [9.084, 4.483, 5.864], [6.655, 3.443, 15.646], [1.488, 8.949, 7.436], [4.61, 3.868, 9.596], [8.576, 0.774, 6.284], [6.12, 1.372, 5.603], [6.996, 5.216, 7.565], [7.029, 0.372, 6.539], [2.533, 6.087, 10.905], [2.605, 8.134, 6.55], [6.599, 0.377, 8.163], [6.583, 7.89, 6.092], [1.798, 8.284, 18.03], [5.721, 6.579, 17.601], [6.573, 4.88, 23.438], [1.654, -0.368, 21.632], [4.236, 3.085, 19.396], [2.765, 8.379, 21.914], [5.522, -0.104, 17.429], [9.431, 3.13, 21.433], [5.42, 4.794, 19.518], [9.662, 5.34, 16.319], [8.414, -0.114, 17.675], [9.722, 3.192, 19.334], [4.131, 1.382, 23.402], [1.895, 4.878, 17.95], [0.179, -0.372, 23.019], [4.184, -0.368, 21.438], [9.38, 1.381, 23.393], [2.768, 1.381, 21.923], [8.015, 4.879, 21.91], [9.378, 4.884, 23.389], [6.575, 8.375, 23.438], [3.107, 1.351, 19.878], [1.322, 1.38, 23.446], [5.43, -0.374, 23.023], [4.182, 3.129, 21.439], [3.019, 8.402, 19.748], [7.72, 4.675, 15.904], [6.901, 3.127, 21.631], [4.498, 6.696, 19.305], [5.428, 6.627, 23.016], [0.55, 6.516, 17.533], [5.429, 3.128, 23.024], [8.017, 1.379, 21.916], [2.65, 4.761, 16.022], [2.967, 4.839, 19.731], [1.652, 3.13, 21.632], [8.205, 3.11, 18.068], [5.504, 8.512, 19.295], [9.429, 6.628, 21.427], [6.901, -0.372, 21.628], [0.354, 4.887, 19.53], [5.436, 3.931, 14.714], [7.084, 1.469, 17.924], [0.176, 3.129, 23.021], [6.555, 9.477, 14.102], [2.765, 4.881, 21.916], [1.321, 4.882, 23.44], [9.433, -0.367, 21.431], [8.34, 4.987, 19.832], [4.179, 6.627, 21.432], [6.574, 1.376, 23.442], [4.336, -0.265, 19.313], [8.224, 1.229, 19.785], [10.195, 6.713, 14.898], [9.594, -0.404, 19.349], [5.582, 1.542, 19.299], [10.205, 9.426, 14.645], [0.213, 1.383, 19.058], [8.514, 6.5, 17.638], [0.176, 6.629, 23.013], [8.331, 8.392, 19.641], [1.648, 6.63, 21.621], [4.131, 8.377, 23.388], [8.015, 8.378, 21.908], [4.124, -0.447, 15.938], [2.728, 8.479, 15.699], [6.899, 6.629, 21.621], [1.323, 8.376, 23.438], [9.702, 6.646, 19.348], [9.38, 8.38, 23.384], [4.13, 4.882, 23.394], [5.567, 8.478, 15.532], [0.396, 8.369, 19.492], [0.172, 9.516, 17.237], [4.332, 6.403, 15.499], [5.734, 3.194, 17.107], [6.892, 8.403, 17.563], [1.356, 1.26, 17.237], [3.069, 6.675, 17.857], [9.416, 2.147, 14.179], [8.021, 7.699, 10.787], [2.878, -0.421, 17.802], [6.996, 4.935, 18.159], [3.773, 3.054, 15.787], [8.02, 9.253, 15.7], [0.156, 3.804, 17.272], [7.46, 2.049, 15.663], [1.4, 8.231, 14.16], [2.878, 2.953, 17.831], [2.872, 1.152, 15.662], [10.022, 1.061, 15.981]]}, "run_times": ["melt and quench of 2 cells with the learned potential PET-MAD, 64 runs (163 atoms): 2,035 to 5,457 s each on 4 vCPUs (AMD EPYC, Intel Xeon).", "r²SCAN relaxation, 127 runs (163 atoms): 138 to 1,285 s each on 16 vCPUs (AMD EPYC, Intel Xeon).", "HSE06 single point, 4 runs (163 atoms): 678 to 1,212 s each on 16 vCPUs (Intel Xeon)."]}